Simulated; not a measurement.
{"formula": "Zr3Sn", "space_group": "Pm-3n", "property": "magnetic ground state among collinear orders", "method": {"name": "r²SCAN", "program": "dft", "known_error": "On metals with no moment on V to Ni or in an f shell in our tests, it told rightly whether a magnet has a net moment or is an antiferromagnet in 4 of 7, gave moments to 7 of 18 that have no magnetic order, and made weak magnets' moments several times too large."}, "notes": ["The moments are spins alone, and a site's is that within a sphere whose radius is about 0.4 of its atom's shortest bond.", "The values with spin–orbit coupling rest on a further run, with no atom moved and the spins started along c. All the others leave it out.", "The polarisation is averaged over about 0.1 eV."], "caution": "Some of these results are doubtful; see the notes after them.", "structure": {"cell": {"a": 5.637}, "sites": [["Zr", "6c", 0.25, 0, 0.5], ["Sn", "2a", 0, 0, 0]], "relaxed_in": "r²SCAN", "starting_structure": "a calculated one from the Materials Project"}, "values": {"magnetic_order": "ferromagnetic", "kind_of_order_is_decided_in_this_method": true, "net_moment_μB_per_formula_unit": 1.0, "magnetisation_T": 0.13, "site_moments_μB": {"Zr": 0.17}, "spin_polarisation_at_fermi_level_percent": 17, "with_spin_orbit": {"net_spin_moment_μB_per_formula_unit": 0.73}, "without_it_on_the_same_k_points": {"net_spin_moment_μB_per_formula_unit": 0.73}, "list_of_orders": [{"order": "parallel spins (0.1 μB on Zr)", "energy_meV_per_magnetic_atom": 0}, {"order": "no moments", "energy_meV_per_magnetic_atom": 3.9}]}, "ground_state": {"method": "r²SCAN", "program": "dft", "energy_above_hull_meV_per_atom": 24}, "notes_on_the_results": {"notes": ["By their coarse meshes of k-points, the list's energies can be several meV off.", "DFT often gives a metal weak moments that the real one lacks, so this one's may not be real.", "This is the lowest state found from seven collinear starts. The list's distances and energies, per Zr, are from rougher runs with fewer k-points, on the structure relaxed from parallel spins. With the full k-points, and relaxed only where that promised a gain, the best other state lies 6.8 meV per Zr higher."]}}